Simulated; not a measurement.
{"title": "The residual resistivity of RuAl (CsCl type) with F on sites of Ru, 6.1 for each 100 of all its sites, which is 12% of its Ru sites", "composition, at.%": {"Ru": 43.9, "Al": 50.0, "F": 6.1}, "the perfect crystal": "RuAl (CsCl type), Pm-3m (221)", "series": ["The residual resistivity of RuAl (CsCl type) with F on sites of Ru", "The residual resistivity of RuAl (CsCl type) with defects, about 6 for each 100 of all the crystal's sites", "The residual resistivity of aluminides with F on sites of the other element, about 6 for each 100 of all the crystal's sites"], "method": "The Kubo–Greenwood formula, summed by our own script on the levels and velocities of plane-wave PAW DFT in VASP 6.6.1, in r²SCAN, PBEsol and LDA, all on structures that PBEsol relaxed at 520 eV on 2×2×2 k-points. Each method has one self-consistent run on each cell, on 8 other inequivalent k-points, at 400 eV, with a Gaussian smearing of 0.1 eV and the PBE PAW datasets F, Al and Ru. The runs have no spin, and no moments were tried. A periodic cell conducts perfectly by itself, so each one's conductivity, as a mean over directions, was summed with an added scattering rate η of 0.1 to 0.5 eV (a Lorentzian's half width), and fitted to 1/(ρ + aη) + cη. The result is the cells' mean ρ, and the extrapolation is our own. The atoms are at rest, so it leaves out phonons, as well as grain boundaries, surfaces, spin–orbit coupling and localisation beyond the cell.", "structures found by": "Three supercells of different shapes each had 106 Ru and 106 Al sites. In each, 13 random Ru atoms were replaced by F. Each cell was shaken and relaxed on the learned potential PET-MAD, and PBEsol then relaxed its atoms and its cell. The disorder is frozen in, and wasn't annealed. We didn't calculate whether the crystal would hold so much, or would hold it in this form, so a real film may instead have other defects, clusters or a second phase.", "our tests": "We compared about 680 of our results with about 3 defects for each 100 sites, in PBEsol, with the dilute limit by another method and program, which they needn't match exactly. In hosts with ample carriers, about 530 defects with no spin gave a median of 0.99 times that limit, with four fifths between 0.78 and 1.22 times, and all between 0.3 and 2.5. Another 70 weak scatterers, whose limit is under 5 µΩ·cm, gave 0.8 to 2.3 times, and 34 that were run with spin 0.2 to 1.9. In semimetals and other hosts with few carriers, 46 gave 0.1 to 3.3 times. That leaves out the cases that we call unresolved and ten whose guests lay in another place, and no larger amount was compared. The functionals share these errors, so their spread is no bound on them.", "lab check": "This method narrowly passed its lab check on crystals. r²SCAN (or PBEsol, for three with moments) was off by a factor of 1.32 on average, where our limit for passing is 1.35, against the measured residual resistivities of 21 crystals with 2 to 26% of vacancies or solutes. It gave 0.6 to 1.3 times the measured value, but 3.5 times for one nitride whose perfect crystal is unstable. It put in the right order all ten pairs that differ only in amount, and whose measured values differ by over 20%. None had interstitials or exchanged atoms, and none was of NiAl, TiN, Ru, Mo, Rh or Ir.", "doubts": ["Some of these results are doubtful; see the notes after them."], "results": {"r²SCAN": {"the residual resistivity, in µΩ·cm": 81.7, "the same from each cell alone, µΩ·cm": [81.0, 88.6, 75.5], "the same from η of 0.2 to 0.6 eV, µΩ·cm": 84.0, "the same for the perfect crystal, which should give zero, µΩ·cm": 0.2, "states at the Fermi level, per eV and atom": 0.66, "the perfect crystal's states there": 0.78}, "PBEsol": {"the residual resistivity, in µΩ·cm": 76.1, "the same from each cell alone, µΩ·cm": [74.2, 83.3, 71.0], "the same from η of 0.2 to 0.6 eV, µΩ·cm": 78.3, "the same for the perfect crystal, which should give zero, µΩ·cm": 0.2, "states at the Fermi level, per eV and atom": 0.72, "the perfect crystal's states there": 0.81}, "LDA": {"the residual resistivity, in µΩ·cm": 75.8, "the same from each cell alone, µΩ·cm": [73.8, 83.0, 70.6], "the same from η of 0.2 to 0.6 eV, µΩ·cm": 77.9, "the same for the perfect crystal, which should give zero, µΩ·cm": 0.2, "states at the Fermi level, per eV and atom": 0.72, "the perfect crystal's states there": 0.81}}, "the methods' range, as % of their mean": 8, "the resistivity over the number of defects for each 100 of all the sites, µΩ·cm": {"r²SCAN": 13, "PBEsol": 12, "LDA": 12}, "the relaxed cells, in PBEsol": {"density, g/cm³": 7.34, "the perfect crystal's density, g/cm³": 8.06, "swelling over the perfect crystal with as many sites, % by volume (unsure by 0.5 points or more)": 1.2, "the largest principal strain of any cell against the perfect crystal, at equal volumes, % (unsure by up to 2 points)": 0.2, "rms move of the atoms from their sites, Å": 0.28, "shortest and typical distance from an atom of the first element to the nearest of the second, Å": {"F–F": [2.28, 3.73], "F–Ru": [2.27, 2.39], "F–Al": [1.75, 1.94], "Ru–Ru": [2.58, 2.93], "Ru–Al": [2.42, 2.54], "Al–Al": [2.75, 2.91]}}, "the first cell": {"vectors, Å": [[0.018, -11.928, 5.986], [2.992, -5.971, -11.977], [14.931, 2.962, 2.998]], "atoms, Å": [["F", 3.65, -9.03, -0.74], ["F", 3.04, -7.02, 0.31], ["F", 6.23, -14.06, -5.89], ["F", 6.73, -8.39, 2.94], ["F", 5.56, -6.81, -6.01], ["F", 5.65, -4.37, -6.05], ["F", 9.78, -12.06, -3.35], ["F", 9.75, -11.36, 2.98], ["F", 9.39, -1.79, -2.99], ["F", 14.24, -14.4, -2.95], ["F", 14.05, -8.9, 2.65], ["F", 14.51, -5.2, 6.02], ["F", 14.39, -0.84, 3.0], ["Al", 4.47, -10.43, -7.5], ["Al", 4.5, -16.42, -4.47], ["Al", 4.43, -13.38, -4.44], ["Al", 4.51, -13.43, -1.51], ["Al", 4.46, -10.47, -4.45], ["Al", 4.54, -10.52, -1.57], ["Al", 4.55, -10.43, 1.55], ["Al", 4.54, -10.45, 4.49], ["Al", 4.44, -7.48, -7.53], ["Al", 4.52, -7.46, -4.46], ["Al", 4.58, -7.38, -1.61], ["Al", 4.49, -7.47, 1.5], ["Al", 4.51, -7.55, 4.5], ["Al", 4.44, -4.46, -7.53], ["Al", 4.49, -4.4, -4.5], ["Al", 4.47, -4.49, -1.48], ["Al", 4.45, -4.45, 1.51], ["Al", 7.51, -10.4, -7.51], ["Al", 4.46, -13.41, 1.51], ["Al", 4.44, -1.46, -1.49], ["Al", 4.51, -1.52, 1.5], ["Al", 7.48, -16.47, -4.48], ["Al", 7.49, -13.45, -4.47], ["Al", 7.43, -13.47, -1.49], ["Al", 7.53, -10.44, -4.44], ["Al", 7.52, -10.51, -1.55], ["Al", 7.5, -10.56, 1.5], ["Al", 7.47, -10.53, 4.48], ["Al", 7.53, -7.51, -7.51], ["Al", 7.53, -7.48, -4.44], ["Al", 7.5, -7.44, -1.5], ["Al", 7.52, -7.4, 1.44], ["Al", 7.51, -7.43, 4.53], ["Al", 10.51, -13.46, -4.52], ["Al", 7.45, -4.51, -7.5], ["Al", 7.61, -4.38, -4.37], ["Al", 7.51, -4.45, -1.5], ["Al", 7.5, -4.47, 1.5], ["Al", 10.49, -10.44, -7.47], ["Al", 7.39, -13.53, 1.37], ["Al", 7.44, -1.52, -1.43], ["Al", 7.44, -1.51, 1.52], ["Al", 10.45, -7.48, -7.48], ["Al", 7.48, 1.41, 1.53], ["Al", 10.51, -13.49, -1.46], ["Al", 10.46, -10.42, -4.51], ["Al", 10.47, -10.42, -1.43], ["Al", 10.46, -10.47, 1.4], ["Al", 10.48, -10.48, 4.6], ["Al", 10.47, -7.48, -4.48], ["Al", 10.46, -7.49, -1.46], ["Al", 10.46, -7.41, 1.45], ["Al", 10.46, -7.42, 4.54], ["Al", 13.41, -13.48, -4.54], ["Al", 10.48, -4.55, -7.48], ["Al", 10.47, -4.51, -4.49], ["Al", 10.45, -4.49, -1.51], ["Al", 10.47, -4.51, 1.52], ["Al", 10.46, -4.48, 4.49], ["Al", 10.46, -1.58, -4.53], ["Al", 10.49, -1.54, -1.44], ["Al", 10.46, -1.54, 1.49], ["Al", 13.45, -7.51, -7.45], ["Al", 10.42, 1.46, 1.45], ["Al", 13.44, -13.42, -1.41], ["Al", 13.43, -10.4, -4.46], ["Al", 13.42, -10.46, -1.46], ["Al", 13.45, -10.48, 1.44], ["Al", 13.45, -10.47, 4.57], ["Al", 13.45, -7.47, -4.46], ["Al", 13.42, -7.45, -1.5], ["Al", 13.41, -7.43, 1.47], ["Al", 13.48, -7.43, 4.54], ["Al", 13.43, -7.49, 7.51], ["Al", 13.4, -4.54, -7.41], ["Al", 13.46, -4.55, -4.48], ["Al", 13.49, -4.51, -1.47], ["Al", 13.39, -4.47, 1.44], ["Al", 13.36, -4.47, 4.52], ["Al", 16.42, -10.41, -4.44], ["Al", 13.45, -1.5, -4.5], ["Al", 13.45, -1.51, -1.46], ["Al", 13.39, -1.53, 1.43], ["Al", 13.36, -1.53, 4.54], ["Al", 13.38, 1.52, 1.53], ["Al", 16.4, -4.44, -7.48], ["Al", 16.45, -13.45, -1.42], ["Al", 16.45, -10.45, -1.48], ["Al", 16.42, -10.47, 1.47], ["Al", 1.49, -13.37, 1.54], ["Al", 16.42, -7.49, -4.45], ["Al", 16.45, -7.47, -1.51], ["Al", 1.48, -10.45, -1.46], ["Al", 1.46, -10.41, 1.44], ["Al", 1.53, -10.39, 4.53], ["Al", 16.42, -4.53, -4.5], ["Al", 16.38, -4.51, -1.47], ["Al", 1.49, -7.4, -1.61], ["Al", 1.6, -7.48, 1.47], ["Al", 4.48, -13.46, -7.46], ["Al", 16.42, -1.48, -4.52], ["Al", 1.48, -4.44, -4.45], ["Al", 1.59, -4.52, -1.49], ["Al", 1.61, -4.5, 1.5], ["Al", 1.52, -1.48, -1.51], ["Al", 4.44, -7.49, -10.48], ["Ru", 0.03, -5.85, 2.92], ["Ru", 17.93, -14.91, -2.98], ["Ru", 2.97, -14.95, -5.95], ["Ru", 3.03, -14.9, -2.99], ["Ru", 3.03, -11.97, -6.01], ["Ru", 2.94, -11.89, -2.95], ["Ru", 3.0, -11.98, -0.01], ["Ru", 2.97, -11.82, 2.98], ["Ru", 2.98, -8.99, -8.97], ["Ru", 3.01, -8.92, -5.96], ["Ru", 3.0, -8.93, -3.05], ["Ru", 3.02, -8.94, 2.99], ["Ru", 2.99, -5.99, -8.97], ["Ru", 2.87, -5.94, -5.98], ["Ru", 3.04, -5.97, -3.07], ["Ru", 3.01, -6.02, 3.12], ["Ru", 2.9, -2.95, -5.98], ["Ru", 3.0, -2.99, -2.99], ["Ru", 2.97, -2.99, 0.0], ["Ru", 2.96, -0.01, 0.01], ["Ru", 6.0, -14.94, -2.99], ["Ru", 6.03, -11.79, -5.95], ["Ru", 6.01, -11.99, -3.04], ["Ru", 5.96, -11.88, -0.01], ["Ru", 6.03, -12.01, 2.98], ["Ru", 5.97, -8.93, -8.96], ["Ru", 5.97, -9.09, -5.97], ["Ru", 6.0, -8.95, -3.0], ["Ru", 6.03, -8.95, -0.04], ["Ru", 6.04, -8.97, 6.05], ["Ru", 5.98, -5.99, -9.02], ["Ru", 6.04, -5.88, -3.0], ["Ru", 6.0, -5.98, 0.04], ["Ru", 5.96, -5.89, 2.96], ["Ru", 5.97, -2.97, -2.97], ["Ru", 5.96, -3.03, 0.0], ["Ru", 6.0, -3.0, 2.98], ["Ru", 5.95, 0.0, 0.0], ["Ru", 8.97, -14.99, -3.01], ["Ru", 8.94, -11.98, -6.08], ["Ru", 8.95, -12.03, -0.04], ["Ru", 8.96, -8.97, -5.96], ["Ru", 8.99, -8.96, -2.95], ["Ru", 8.9, -9.0, 0.07], ["Ru", 9.07, -8.89, 3.01], ["Ru", 8.94, -9.01, 5.94], ["Ru", 8.97, -6.01, -8.96], ["Ru", 8.95, -5.96, -5.97], ["Ru", 8.99, -5.98, -2.98], ["Ru", 8.99, -5.94, -0.02], ["Ru", 8.97, -6.0, 3.01], ["Ru", 8.96, -3.03, -6.05], ["Ru", 8.96, -3.0, 0.03], ["Ru", 8.98, -3.0, 3.02], ["Ru", 8.94, -0.07, 0.03], ["Ru", 11.89, -14.93, -2.98], ["Ru", 11.94, -11.92, -5.95], ["Ru", 12.06, -11.97, -2.98], ["Ru", 11.91, -11.96, 0.02], ["Ru", 12.08, -11.93, 3.0], ["Ru", 11.96, -8.96, -5.98], ["Ru", 11.93, -8.99, -2.97], ["Ru", 11.97, -8.95, 0.04], ["Ru", 11.8, -8.98, 2.98], ["Ru", 11.98, -8.93, 5.94], ["Ru", 11.99, -5.99, -8.96], ["Ru", 11.95, -6.02, -5.96], ["Ru", 11.95, -5.97, -2.98], ["Ru", 11.94, -5.97, -0.02], ["Ru", 12.0, -6.01, 3.03], ["Ru", 11.88, -5.99, 6.06], ["Ru", 11.98, -3.04, -5.96], ["Ru", 12.05, -3.02, -2.99], ["Ru", 11.92, -3.03, -0.04], ["Ru", 11.95, -2.99, 2.99], ["Ru", 11.94, -0.02, 0.03], ["Ru", 11.87, 0.0, 3.0], ["Ru", 14.94, -11.9, -3.0], ["Ru", 14.94, -11.94, 0.0], ["Ru", 14.93, -11.94, 3.01], ["Ru", 14.94, -8.99, -5.95], ["Ru", 14.93, -8.95, -2.96], ["Ru", 14.94, -8.95, -0.06], ["Ru", 14.93, -8.95, 6.05], ["Ru", 14.96, -5.98, -6.01], ["Ru", 14.95, -6.0, -2.98], ["Ru", 14.94, -6.02, 0.05], ["Ru", 14.96, -5.88, 2.97], ["Ru", 14.92, -3.01, -5.93], ["Ru", 14.95, -3.01, -2.98], ["Ru", 14.94, -2.95, 0.04], ["Ru", 14.93, -3.11, 3.03], ["Ru", 14.95, 0.0, 0.01]]}, "notes_on_the_results": {"doubts": ["In the relaxation up to 13 of a cell's atoms on sites moved by over 0.6 Å, so many of its defects may have changed their form, and the name says only how they began.", "A relaxation stopped early, with forces of up to 0.93 eV/Å and pressures of up to 0.1 GPa."]}, "run_times": ["relaxations with the learned potential PET-MAD, and not DFT, 4 runs (212 atoms): 30 to 51 s each on 4 vCPUs (AMD EPYC, Intel Xeon).", "PBEsol relaxation, in VASP, 10 runs (212 atoms): 862 to 9,032 s each on 32 vCPUs (AMD EPYC, Intel Xeon).", "r²SCAN single point with optical matrix elements, in VASP, 6 runs (212 atoms): 1,491 to 2,715 s each on 32 vCPUs (AMD EPYC).", "PBEsol single point with optical matrix elements, in VASP, 6 runs (212 atoms): 1,278 to 2,524 s each on 32 vCPUs (AMD EPYC, Intel Xeon).", "LDA single point with optical matrix elements, in VASP, 6 runs (212 atoms): 1,109 to 2,132 s each on 32 vCPUs (AMD EPYC)."]}